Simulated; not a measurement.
{"material": "amorphous Sc₀.₇Si₀.₃O₁.₆₅ on GaN", "family": "amorphous insulators on GaN and silicon carbide", "design": {"channel": "GaN", "host": "Sc", "guest": "Si", "share": 0.3, "nitrogen": 0}, "what": "one cell of amorphous Sc₀.₇Si₀.₃O₁.₆₅", "formula": "Sc28O66Si12", "method": "Quenched from the melt with the learned potential PET-MAD, which also gave the vibrations, and relaxed with its cell in r²SCAN (our DFT code). The gap with vibrations is from one snapshot, so its difference from the gap at rest is noisy. A gap is at Γ. It passes over one filled level for every 20 anions, and up to as many empty ones that are spread over fewer than ten atoms. The number of empty levels that are passed over is 0 in r²SCAN, 0 in HSE06, and in dielectric-dependent PBE0 0 at rest and 1 in the snapshot. So those four gaps may not all end on the same level. With no empty level passed over in each, and the same filled ones, the gaps would be 4.39, 5.59, 6.85 and 6.56 eV. Our DFT code is version 0.2.0, and VASP is version 6.6.1, in our patched build r10. PET-MAD gives forces in two ways, as the gradient of its energy and by a quicker direct prediction, which needn't agree with it. This cell was quenched with the gradient, and the glasses in the method's own check against measurements with the direct forces. The optical permittivity is from r²SCAN in VASP.", "check_against_measurements": {"summary": "Barriers for holes were compared with 18 photoemission values from three groups, mostly of simple oxides on GaN. A change of insulator within one group's values was 0.63 eV off, against 1.03 eV for predicting no change, but among the metal oxides alone it was hardly better than predicting no change. Barriers for electrons failed the same check (1.6 eV off, no better than no change), and oxynitrides, the interface's own dipole and the other properties are unchecked.", "properties": {"barrier for holes": {"bar": "missed, with an error in a change of 0.63 eV, where 0.5 was allowed and predicting no change gives 1.03", "least_change_taken_as_resolved": "0.65 eV"}}, "failed": {"barrier for electrons": "an error in a change of 1.63 eV, against a bar of 0.50 and 1.60 for predicting no change"}}, "known_limit": "Against 12 measured cases on GaN and SiC, ten of this method's conduction edges were within about 0.8 eV, as often high as low. MgO's was about 3 eV too low, and that of an oxide of Al and Ti 1.5 eV too high. So a change in the barrier for electrons between insulators was no better than predicting none.", "caveats": ["By our own rule, a cell is partly crystallised if its cations' strongest Bragg peak is over half a perfect crystal's. Glassy ones have 0.15 to 0.4 of it, and some lie between.", "The hybrid's gaps of these glasses can miss those of real films by about 2 eV either way. Silica's is 9.9 eV against a measured 8.9 (Afanas'ev and Stesmans, 2000), and MgO's barriers on GaN are 2.3 eV for holes and 0.1 for electrons, against a measured 1.2 and 2.8 (Supardan and colleagues, 2019)."], "quench_ps": 14.1, "partly_crystallised": false, "density_g_cm3": 3.116, "optical_permittivity_zz": 3.33, "gap_ev": {"r2scan": 4.393, "hse06": 5.588, "dielectric_dependent_pbe0": 6.851, "dielectric_dependent_pbe0_with_vibrations": 6.743}, "cations": {"Sc": {"anions_around": 5.643, "median_bond_angstrom": 2.109}, "Si": {"anions_around": 4.0, "median_bond_angstrom": 1.633}}, "largest_force_left_ev_angstrom": 0.044, "structure_from_learned_potential": {"lattice_angstrom": [[11.217, 0.0, 0.0], [0.0, 11.217, 0.0], [0.0, 0.0, 11.217]], "sites_fractional": [["Sc", 0.8462, 0.066, 0.956], ["O", 0.8773, 0.7312, 0.0906], ["O", 0.924, 0.7291, 0.3406], ["Sc", 0.9701, 0.3921, 0.0086], ["Si", 0.0506, 0.9734, 0.7115], ["O", 0.8602, 0.4916, 0.1211], ["O", 0.6028, 0.4041, 0.9622], ["Si", 0.357, 0.4022, 0.2362], ["O", 0.5967, 0.1187, 0.1971], ["O", 0.7596, 0.7838, 0.629], ["O", 0.2864, 0.8676, 0.2556], ["O", 0.6626, 0.3734, 0.2076], ["O", 0.6816, 0.1646, 0.9575], ["O", 0.8413, 0.9617, 0.3634], ["Si", 0.492, 0.0182, 0.1858], ["Sc", 0.0696, 0.6929, 0.7405], ["Si", 0.353, 0.9185, 0.3746], ["O", 0.7841, 0.5078, 0.3755], ["Sc", 0.4307, 0.6068, 0.7455], ["Sc", 0.5932, 0.2521, 0.3578], ["O", 0.5787, 0.5146, 0.6958], ["Sc", 0.4874, 0.3807, 0.5957], ["Sc", 0.7411, 0.3086, 0.8551], ["Si", 0.4861, 0.357, 0.8834], ["O", 0.988, 0.1361, 0.3397], ["O", 0.5477, 0.2894, 0.7704], ["O", 0.0062, 0.4729, 0.3024], ["Sc", 0.2242, 0.4924, 0.9633], ["O", 0.1753, 0.6105, 0.2956], ["O", 0.5039, 0.7462, 0.6472], ["O", 0.9708, 0.0282, 0.8207], ["O", 0.3516, 0.513, 0.622], ["Sc", 0.0751, 0.1936, 0.8342], ["Sc", 0.5429, 0.1044, 0.8359], ["O", 0.9454, 0.7339, 0.8559], ["Si", 0.8441, 0.7597, 0.9503], ["O", 0.7883, 0.2883, 0.686], ["O", 0.1396, 0.8652, 0.7552], ["O", 0.3963, 0.0593, 0.7363], ["Sc", 0.579, 0.2595, 0.0969], ["Sc", 0.2045, 0.9526, 0.1148], ["O", 0.9109, 0.2329, 0.9129], ["Sc", 0.7063, 0.5444, 0.0445], ["Sc", 0.5981, 0.8172, 0.9833], ["Sc", 0.8396, 0.3792, 0.2648], ["Si", 0.8549, 0.1036, 0.3932], ["O", 0.2903, 0.8626, 0.9733], ["Sc", 0.9363, 0.4214, 0.7167], ["O", 0.0661, 0.298, 0.6924], ["O", 0.9612, 0.28, 0.1553], ["Si", 0.5226, 0.7768, 0.5041], ["Sc", 0.2709, 0.2122, 0.0536], ["Sc", 0.613, 0.5396, 0.3167], ["O", 0.9852, 0.9518, 0.59], ["Sc", 0.9384, 0.5781, 0.4557], ["O", 0.8288, 0.1178, 0.5344], ["O", 0.2831, 0.986, 0.4761], ["O", 0.4664, 0.7096, 0.9132], ["O", 0.7863, 0.8945, 0.9604], ["O", 0.3848, 0.4531, 0.8613], ["O", 0.5638, 0.929, 0.8512], ["O", 0.1436, 0.3231, 0.9478], ["O", 0.6806, 0.0781, 0.7122], ["O", 0.1582, 0.0765, 0.7027], ["O", 0.444, 0.2873, 0.2375], ["O", 0.0713, 0.8476, 0.1579], ["O", 0.6058, 0.6688, 0.4542], ["O", 0.7204, 0.6833, 0.9264], ["O", 0.2011, 0.0867, 0.94], ["Sc", 0.911, 0.8693, 0.2132], ["O", 0.0918, 0.5163, 0.7495], ["O", 0.8491, 0.5248, 0.6048], ["Si", 0.1424, 0.4809, 0.3542], ["Si", 0.0055, 0.1489, 0.1948], ["O", 0.3277, 0.2832, 0.5885], ["O", 0.6075, 0.2154, 0.5372], ["O", 0.3011, 0.3957, 0.1019], ["O", 0.9993, 0.7063, 0.574], ["O", 0.4175, 0.5296, 0.2691], ["O", 0.9213, 0.0497, 0.1242], ["O", 0.7742, 0.2119, 0.3371], ["O", 0.1101, 0.4839, 0.4944], ["O", 0.4406, 0.2401, 0.9615], ["O", 0.2557, 0.6581, 0.8467], ["Sc", 0.6968, 0.6122, 0.6102], ["Sc", 0.2708, 0.9728, 0.8295], ["O", 0.5768, 0.9089, 0.5156], ["O", 0.5473, 0.4079, 0.4326], ["O", 0.373, 0.0647, 0.1146], ["O", 0.404, 0.7826, 0.4165], ["Sc", 0.9981, 0.622, 0.1761], ["O", 0.0745, 0.5387, 0.0413], ["Sc", 0.3262, 0.6837, 0.2469], ["Sc", 0.2013, 0.4155, 0.6339], ["Si", 0.7247, 0.1785, 0.6137], ["Sc", 0.8922, 0.8338, 0.5075], ["O", 0.5405, 0.8975, 0.1264], ["O", 0.4585, 0.0044, 0.3271], ["O", 0.2413, 0.3811, 0.325], ["O", 0.3009, 0.6495, 0.0737], ["Sc", 0.634, 0.8977, 0.6819], ["O", 0.6218, 0.6288, 0.1616], ["O", 0.8488, 0.4478, 0.8767], ["Si", 0.3284, 0.7248, 0.9541], ["Sc", 0.2996, 0.113, 0.596], ["O", 0.1452, 0.1259, 0.1656]]}, "structure_after_r2scan": {"lattice_angstrom": [[11.119, 0.065, -0.008], [0.065, 11.376, -0.29], [-0.008, -0.29, 11.178]], "sites_fractional": [["Sc", 0.846, 0.0679, 0.9526], ["O", 0.8802, 0.717, 0.0923], ["O", 0.9257, 0.7123, 0.3483], ["Sc", 0.9712, 0.3869, 0.0236], ["Si", 0.0486, 0.9708, 0.7029], ["O", 0.8559, 0.4875, 0.1405], ["O", 0.6031, 0.4035, 0.9707], ["Si", 0.3535, 0.4058, 0.2293], ["O", 0.5952, 0.1209, 0.1968], ["O", 0.7589, 0.7708, 0.6016], ["O", 0.2833, 0.8692, 0.2458], ["O", 0.6634, 0.3654, 0.2201], ["O", 0.6824, 0.1635, 0.9554], ["O", 0.843, 0.9625, 0.3489], ["Si", 0.4912, 0.0209, 0.1833], ["Sc", 0.0788, 0.6908, 0.7425], ["Si", 0.3485, 0.9217, 0.3676], ["O", 0.7734, 0.5106, 0.4046], ["Sc", 0.4385, 0.6086, 0.7412], ["Sc", 0.592, 0.25, 0.3557], ["O", 0.5859, 0.5171, 0.6813], ["Sc", 0.4897, 0.3773, 0.5965], ["Sc", 0.741, 0.3068, 0.8607], ["Si", 0.4856, 0.3581, 0.8879], ["O", 0.9923, 0.1354, 0.3429], ["O", 0.552, 0.2905, 0.7731], ["O", 0.0052, 0.4695, 0.3191], ["Sc", 0.2142, 0.4958, 0.9559], ["O", 0.1727, 0.6077, 0.2994], ["O", 0.4893, 0.7519, 0.6443], ["O", 0.9632, 0.0274, 0.8112], ["O", 0.353, 0.5074, 0.6262], ["Sc", 0.0729, 0.1918, 0.8326], ["Sc", 0.5454, 0.1038, 0.8299], ["O", 0.9526, 0.7357, 0.8588], ["Si", 0.8516, 0.7564, 0.956], ["O", 0.7895, 0.2852, 0.6911], ["O", 0.1359, 0.8653, 0.75], ["O", 0.3963, 0.0532, 0.738], ["Sc", 0.5803, 0.2591, 0.097], ["Sc", 0.2053, 0.9621, 0.11], ["O", 0.9101, 0.2314, 0.9195], ["Sc", 0.7185, 0.55, 0.0397], ["Sc", 0.6002, 0.8221, 0.9754], ["Sc", 0.8373, 0.3796, 0.2818], ["Si", 0.8576, 0.1018, 0.3903], ["O", 0.2906, 0.8652, 0.9685], ["Sc", 0.9393, 0.4229, 0.7329], ["O", 0.066, 0.2977, 0.6959], ["O", 0.9633, 0.2855, 0.1702], ["Si", 0.5093, 0.7743, 0.5013], ["Sc", 0.2711, 0.2166, 0.0521], ["Sc", 0.6029, 0.5329, 0.3116], ["O", 0.9873, 0.9506, 0.5777], ["Sc", 0.9489, 0.5769, 0.4745], ["O", 0.83, 0.1142, 0.5321], ["O", 0.2761, 0.9911, 0.4705], ["O", 0.4685, 0.7126, 0.9121], ["O", 0.8055, 0.8934, 0.992], ["O", 0.3866, 0.455, 0.8618], ["O", 0.5848, 0.9313, 0.8462], ["O", 0.1404, 0.3211, 0.9472], ["O", 0.6786, 0.0767, 0.7023], ["O", 0.1568, 0.0721, 0.7016], ["O", 0.4406, 0.2911, 0.2254], ["O", 0.0626, 0.8736, 0.1488], ["O", 0.5844, 0.6626, 0.4456], ["O", 0.7243, 0.69, 0.9242], ["O", 0.1983, 0.0874, 0.9385], ["Sc", 0.8979, 0.8888, 0.1812], ["O", 0.0989, 0.5128, 0.7698], ["O", 0.8644, 0.5255, 0.6218], ["Si", 0.1458, 0.483, 0.3612], ["Si", 0.0081, 0.1551, 0.1998], ["O", 0.3293, 0.2785, 0.5989], ["O", 0.6091, 0.2186, 0.5359], ["O", 0.2946, 0.4003, 0.0965], ["O", 0.0088, 0.7104, 0.5789], ["O", 0.4134, 0.5325, 0.2638], ["O", 0.9181, 0.0653, 0.1216], ["O", 0.7772, 0.2112, 0.3408], ["O", 0.1225, 0.4902, 0.5041], ["O", 0.4403, 0.2421, 0.9592], ["O", 0.2577, 0.663, 0.8386], ["Sc", 0.7025, 0.593, 0.5761], ["Sc", 0.2685, 0.9697, 0.826], ["O", 0.5694, 0.9026, 0.5117], ["O", 0.538, 0.404, 0.4306], ["O", 0.3741, 0.0669, 0.11], ["O", 0.3924, 0.7874, 0.4102], ["Sc", 0.9864, 0.6147, 0.1956], ["O", 0.0716, 0.5328, 0.0532], ["Sc", 0.3186, 0.6847, 0.244], ["Sc", 0.2047, 0.4111, 0.6419], ["Si", 0.7251, 0.1776, 0.6126], ["Sc", 0.8975, 0.8282, 0.4921], ["O", 0.5435, 0.9002, 0.1226], ["O", 0.4546, 0.0063, 0.3238], ["O", 0.2436, 0.3833, 0.3239], ["O", 0.2963, 0.6551, 0.0672], ["Sc", 0.6414, 0.891, 0.6701], ["O", 0.6234, 0.6176, 0.1628], ["O", 0.8459, 0.4464, 0.8952], ["Si", 0.328, 0.7276, 0.9509], ["Sc", 0.3004, 0.1111, 0.5997], ["O", 0.148, 0.1343, 0.1658]]}, "run_times": ["r²SCAN and HSE06 on the channel's crystal in our DFT code (4 atoms): 11 s on 16 vCPUs (Intel Xeon).", "melt and quench of the insulator on the channel with PET-MAD, 10 runs (291 atoms): 1,056 to 1,921 s each on 16 vCPUs (AMD EPYC, Intel Xeon).", "r²SCAN relaxation of the stack in our DFT code, 10 runs (381 atoms): 415 to 1,038 s each on 16 vCPUs (AMD EPYC, Intel Xeon).", "melt, quench and vibrations of the glass with PET-MAD, on its energy's gradient, 6 runs (106 atoms): 4,862 to 5,026 s each on 4 vCPUs (AMD EPYC).", "r²SCAN relaxation of the glass in our DFT code, 6 runs (106 atoms): 108 to 220 s each on 16 vCPUs (AMD EPYC, Intel Xeon).", "levels of the glass in our DFT code, once with HSE06 and twice with dielectric-dependent PBE0, 6 runs (106 atoms): 182 to 493 s each on 16 vCPUs (AMD EPYC, Intel Xeon)."]}